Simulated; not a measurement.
{"formula": "Rh3Pd2B2", "space_group": "C2/m", "property": "magnetic moments under pressure", "method": {"name": "r²SCAN, from cells of slightly less and more volume with the shape and atoms relaxed, at 0 K", "program": "dft", "known_error": "In our tests of r²SCAN on three strongly magnetic metals, the net moment's fall with pressure was within 12% of the measured one in two of them, but three times too small in YFe₂, and in 29 crystals whose d ln m/d ln V was 1 or more, another meta-GGA found no magnetic order in half, and typically differed by a factor of two in the rest."}, "caution": "The crystal's structure or ground state is in some doubt; see the notes after the results.", "values": {"log_moment_slope_with_log_volume": 10.2, "hydrostatic_bulk_modulus_GPa": 213}, "structure": {"cell": {"a": 9.049, "b": 2.842, "c": 7.044, "beta": 110.8}, "sites": [["Rh", "2a", 0, 0, 0], ["Rh", "4i", 0.1112, 0, 0.4171], ["Pd", "4i", 0.3245, 0, 0.2026], ["B", "4i", 0.3507, 0, 0.7738]], "relaxed_in": "r²SCAN", "starting_structure": "a calculated one from the Alexandria database"}, "ground_state": {"method": "r²SCAN", "program": "dft", "energy_above_hull_meV_per_atom": 64, "magnetic_order": "ferromagnetic", "kind_of_order_is_decided_in_this_method": false}, "notes_on_the_results": {"notes": ["With 2% less and more volume (steps of 0.02 in ln V), and the shape and atoms relaxed, in the same magnetic order, the pressure changes by +4.50 and −4.03 GPa, which is a bulk modulus of 213 GPa. Each 1% of volume changes a by 0.27%, b by 0.24% and c by 0.44%, and the angles too.", "The integral of the spin density's size, which is 0.08 μB per atom, changes by −25.10% when squeezed and by +15.80% when stretched, so d ln m/d ln V is 10.23. The net moment changes by −0.110 and +0.067 μB per formula unit.", "The remaining notes are on the crystal's structure and ground state.", "The magnetic order is undecided, since the lowest states are too close to rank with confidence. DFT often gives a metal weak moments that the real one lacks, so this one's may not be real."]}, "run_times": {"this_property": ["r²SCAN relaxation in a fixed cell, 9 runs (7 atoms, 1,152 k-points, spin-polarised): from 24 s to 78 s (both of those: 4 steps) on 16 vCPUs, summing to 7.4 min."]}}